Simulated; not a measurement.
{"formula": "Al4C2SeS", "space_group": "I-4", "property": "refractive index and optical absorption", "method": {"name": "r²SCAN by independent particles, moved to HSE06's gap, without excitons, local fields, phonons or spin–orbit coupling", "program": "dft", "known_error": "In our tests on 54 crystals with direct gaps over 1.2 eV, it missed the refractive index measured below the gap by 3% on average, while Abbe numbers were about a quarter too high, and absorption near the edge was often only half the measured."}, "notes": ["The onsets share the error of HSE06's gap. In our tests on 150 semiconductors to which it gave 1 to 4 eV, HSE06 missed the measured gap by 0.3 eV on average, and was up to about 1 eV too narrow in ionic ones.", "The remaining notes are on the crystal's structure and ground state.", "The gap in r²SCAN is typically 20 to 30% too narrow, by our tests."], "structure": {"cell": {"a": 5.099, "c": 9.741}, "sites": [["Al", "8g", 0.1685, 0.2448, 0.1273], ["C", "2a", 0, 0, 0], ["C", "2c", 0, 0.5, 0.25], ["Se", "2b", 0, 0, 0.5], ["S", "2d", 0, 0.5, 0.75]], "relaxed_in": "r²SCAN", "starting_structure": "a calculated one from the Open Quantum Materials Database"}, "values": {"refractive_index_at_long_wavelengths": 2.48, "electronic_permittivity": 6.13, "refractive_index_at_589_nm": 2.59, "refractive_index_at_589_nm_by_polarisation": {"across c": 2.61, "along c": 2.54}, "birefringence_at_long_wavelengths": 0.068, "birefringence_at_589_nm": 0.078, "abbe_number": null, "onset_of_direct_absorption_at_1_per_μm_eV": 3.79, "onset_above_band_gap_eV": 1.51, "onset_of_direct_absorption_at_10_per_μm_eV": 4.53, "direct_absorption_at_589_nm_per_μm": 0, "efficiency_of_an_ideal_solar_cell_0.5_μm_thick_by_direct_absorption_percent": 1.2}, "ground_state": {"method": "r²SCAN", "program": "dft", "energy_above_hull_meV_per_atom": 7, "magnetic_order": "none"}, "notes_on_the_results": {"notes": ["Every transition is moved up by 0.41 eV, which makes the least direct gap 2.28 eV, as in HSE06. That is also its band gap.", "The transition across r²SCAN's least direct gap, at Γ, is forbidden or nearly so: its Kane energy 2|p|²/m is under 0.01 eV. The first transition at that point whose mean Kane energy is 1 eV or more lies 1.83 eV higher.", "Direct absorption that is under 1 per μm, but can still matter in a thick piece, begins at the least direct gap of 2.28 eV.", "Some polarisation reaches 1 per μm at 3.78 eV, and at 3.93 eV all of them do, a spread of 0.15 eV. By axis, it is first reached at 3.78 eV across c and 3.93 eV along c.", "Up to 9 eV, the mean ε₂, smoothed, has a peak of 15 at 6.2 eV.", "The mean index rises by 0.0861 from 656 to 486 nm, for an Abbe number of 18.4, which doesn't count, since the crystal absorbs at or near those wavelengths.", "Sunlight (AM1.5G) offers 9.2 mA/cm² above the band gap of 2.28 eV, of which a film 500 nm thick on a mirror, with no reflection at its front, absorbs 0.7. With only the radiative loss of a perfect absorber with that gap, a film's efficiency would be 1.2%."]}, "run_times": {"this_property": ["HSE06 single point with band energies (8 atoms, 75 k-points, bands at 2 k-points): 14 s on 16 vCPUs (AMD EPYC).", "r²SCAN single point with independent-particle optics, 2 runs (8 atoms, 128 k-points): 6 s (1 k-point for the optics, 13 empty bands) and 74 s (27 empty bands) on 4 vCPUs.", "Together these used 9.1 vCPU-minutes."]}}